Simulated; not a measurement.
{"formula": "ScZr4P5", "space_group": "I4/mmm", "property": "relaxed structure and formation energy", "method": {"name": "r²SCAN", "program": "dft", "known_error": "On compounds other than oxides and halides in our tests, it missed measured formation enthalpies by 0.06 eV per atom and volumes by 1.6% on average. Its competing phases and elements may have used any of our builds. Put on one zero, their energies agreed within 0.13 meV per atom in nine of ten, but about one magnetic run in fifty ended in another state."}, "notes": ["A learned potential took the relaxation's first steps, and DFT finished it. No distortion of lower symmetry was looked for, except any that an order of spins or orbitals brings, so the crystal may be unstable against one.", "The hull is built from a list of measured and predicted phases of these elements, in the same method. Most of those were relaxed by a learned potential and then loosely by DFT, which in a few left the potential's cell as it was.", "In our tests the cohesive energies of 22 transition metals missed by 0.4 eV per atom on average, and a compound carries its elements' errors in proportion.", "The states at the Fermi level are averaged over about 0.1 eV.", "A label such as Zr1 counts that element's sites, in the structure's order.", "The formation energy is relative to hcp Sc (ferromagnetic in r²SCAN, unlike the real metal; the moments lower that metal by about 40 meV per Sc atom), ω-Zr (lower in r²SCAN than its usual form) and black P (measured enthalpies usually start from red P or else from white P, which lies higher).", "Our list of phases has no other structure of this formula, so none was compared."], "values": {"formation_energy_eV_per_atom": -1.56, "energy_above_hull_meV_per_atom": 29, "cohesive_energy_eV_per_atom": 5.93, "band_gap_eV": 0.0, "states_at_fermi_level_per_eV_per_atom": 0.41, "unenhanced_sommerfeld_coefficient_mJ_per_K2_per_mol_of_atoms": 0.98, "density_g_per_cm3": 5.06, "volume_Å3_per_atom": 18.54, "magnetic_order": "none", "dimensions_of_bonding": 3, "is_polar": false, "nearest_neighbours_Å": {"Sc–P": 2.64, "Zr–P": 2.65}, "neighbours": {"Sc": "6 P (2 at 2.64 and 4 at 2.65 Å), 4 Sc at 3.74 Å and 8 Zr at 3.74 Å [ScP₆ octahedron]", "Zr1": "6 P (5 at 2.65 and 1 at 2.66 Å) and 12 Zr at 3.74 Å [ZrP₆ octahedron]", "Zr2": "6 P at 2.65 Å, 8 Zr at 3.74 Å and 4 Sc at 3.74 Å [ZrP₆ octahedron]", "P1": "4 Sc at 2.65 Å and 2 Zr at 2.65 Å", "P2": "1 Sc at 2.64 Å and 5 Zr (4 at 2.65 and 1 at 2.66 Å)", "P3": "6 Zr at 2.65 Å"}, "lowest_mixture_of_other_formulas": [{"formula": "ZrP", "space_group": "P6_3/mmc", "share_of_atoms": 0.7, "formation_energy_eV_per_atom": -1.557, "structure_is_from": "the Materials Project"}, {"formula": "Sc2ZrP3", "space_group": "Pnma", "share_of_atoms": 0.3, "formation_energy_eV_per_atom": -1.663, "structure_is_from": "Alexandria"}], "energy_above_that_mixture_meV_per_atom": 29}, "structure": {"cell": {"a": 3.742, "c": 26.484}, "sites": [["Sc", "2a", 0, 0, 0], ["Zr", "4e", 0, 0, 0.2001], ["Zr", "4e", 0, 0, 0.4], ["P", "2b", 0, 0, 0.5], ["P", "4e", 0, 0, 0.0997], ["P", "4e", 0, 0, 0.3]], "relaxed_in": "r²SCAN", "before_relaxation": {"source": "a calculated one from the Alexandria database", "space_group": "I4/mmm", "cell": {"a": 3.751, "c": 26.452}, "sites": [["Sc", "2a", 0, 0, 0], ["Zr", "4e", 0, 0, 0.2003], ["Zr", "4e", 0, 0, 0.3998], ["P", "2b", 0, 0, 0.5], ["P", "4e", 0, 0, 0.0997], ["P", "4e", 0, 0, 0.3001]]}}, "notes_on_the_results": {"notes": ["Through its 6 P, Sc shares edges with 4 Sc and 8 Zr, and corners with 4 Sc (Sc–P–Sc 180°) and 2 Zr. Through its 6 P, Zr1 shares edges with 12 Zr, and corners with 1 Sc and 5 Zr (Zr–P–Zr 180°). Through its 6 P, Zr2 shares edges with 4 Sc and 8 Zr, and corners with 6 Zr (Zr–P–Zr 180°).", "No lower state came from starting with parallel spins."]}, "run_times": {"relaxation_and_ground_state": ["The learned potential PET-MAD, first guess at the structure, which DFT may not use (10 atoms): 9 s on 4 vCPUs (AMD EPYC).", "r²SCAN single point, 5 runs (10 atoms): from 7 s (49 k-points, spin-polarised) to 15 s (484 k-points) on 4 vCPUs (AMD EPYC), summing to 54 s.", "r²SCAN relaxation (10 atoms, 200 k-points, 5 steps): 20 s on 4 vCPUs (AMD EPYC).", "r²SCAN relaxation (10 atoms, 484 k-points, 3 steps): 10 s on 16 vCPUs (AMD EPYC).", "r²SCAN single point with band energies (10 atoms, 256 k-points, bands at 151 k-points): 8 s on 16 vCPUs (AMD EPYC).", "Together these used 10 vCPU-minutes."]}}